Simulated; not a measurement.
{"formula": "YCuAgIn", "space_group": "F-43m", "property": "surface energy and work function", "of": {"face": "(1 1 1)", "terminations": ["half a plane of Cu, with Y at 0.98 Å beneath it as cut", "half a plane of Cu, with In at 0.98 Å beneath it as cut"]}, "method": {"name": "r²SCAN on a slab", "program": "dft", "known_error": "In our r²SCAN tests, work functions were 0.2 eV too low on average and up to 0.7 (37 faces of 16 crystals), and five elements' mean surface energies within 21% of measurement; compounds' are untested."}, "notes": ["The surface stress is rough: in our test on one face of a metal, it went from 0.8 to 1.9 N/m with the mesh and the thickness.", "The cut leaves half of one plane on each side, and a face that ends in a whole plane can have very different values.", "The cut breaks 15.0 Cu–Ag (3.39 Å), 15.0 Y–In (3.39 Å), 10.0 Cu–In (2.94 Å), 10.0 Y–Cu (2.94 Å), 5.0 Ag–In (2.94 Å) and 5.0 Y–Ag (2.94 Å) bonds per nm², for the two new faces together.", "The slab's two sides differ, so its energy and stress are their means, and any pair of numbers is in the order of the terminations.", "The slab is bare and stoichiometric. A learned potential (PET-OMat) chose its cut and starting positions, from which r²SCAN relaxed it, with its middle held. A reconstruction may have been missed, and no other thickness was tried."], "values": {"mean_surface_energy_J_per_m2": 1.25, "work_function_eV": [3.3, 4.24], "mean_tensile_surface_stress_averaged_over_directions_N_per_m": 1.4, "outer_atoms_move_out_from_slab_middle_A": [{"Cu": -0.57}, {"Cu": -0.37}]}, "structure": {"cell": {"a": 6.789}, "sites": [["Y", "4a", 0, 0, 0], ["Cu", "4c", 0.25, 0.25, 0.25], ["Ag", "4d", 0.75, 0.75, 0.75], ["In", "4b", 0.5, 0.5, 0.5]], "relaxed_in": "r²SCAN", "starting_structure": "a calculated one from the Open Quantum Materials Database", "slab": {"atoms": 32, "thickness_A": 15.7, "surface_cell": {"a": 4.8, "b": 8.31, "gamma": 90.0}}}, "ground_state": {"method": "r²SCAN", "program": "dft", "energy_above_hull_meV_per_atom": 49, "magnetic_order": "none"}, "notes_on_the_results": {"notes": ["Another cut of this face gives 1.26 J/m², as the mean of its two sides."]}, "run_times": {"this_property": ["The learned potential PET-OMat, first guess at the structure, which DFT may not use (4 atoms): 11 s on 4 vCPUs (AMD EPYC).", "The learned potential PET-OMat, screening and relaxations of candidate slabs, 3 runs (at most 112 atoms): from 24 s (1 face) to 2.2 min (8 faces) on 16 vCPUs, summing to 3.4 min.", "r²SCAN relaxation in a fixed cell, 6 runs (cell with vacuum): from 29 s (16 atoms, 64 k-points, 5 steps) to 2.5 min (32 atoms, 40 k-points, 4 steps) on 16 vCPUs (Intel Xeon), summing to 8.6 min.", "r²SCAN single point, 8 runs: from 30 s (16 atoms, 144 k-points, cell with vacuum) to 4.2 min (40 atoms, 72 k-points, cell with vacuum) on 16 vCPUs, summing to 13 min.", "r²SCAN single point, 4 runs: from 76 s (4 atoms, 2,448 k-points) to 2.4 min (4 atoms, 2,592 k-points) on 4 vCPUs (Intel Xeon), summing to 7.2 min.", "Together these used 7.1 vCPU-hours.", "These runs were for 6 cuts of its faces together."]}}